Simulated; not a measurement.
{"material": "amorphous Ge₂₃Se₇₇", "nominal_atomic_percent": {"Ge": 23.0, "Se": 77.0}, "how_its_cells_were_made": "A learned potential (a NEP) cooled 6 melts of about 100 atoms (starting temperature 1200 K) at 0.7 K/ps, under 0.3 GPa, and another, PET-MAD, annealed them. VASP, in r²SCAN+rVV10 without spin, then relaxed each glass's atoms and volume at 0 K. The melts were cooled under a load, which was chosen to bring six trial glasses near their measured densities. So fast a quench leaves more disorder than a real glass has, and the composition may really crystallise or unmix.", "cell": "Number 5 of 6. One cell's values scatter about the glass's.", "atoms_in_the_cell": {"Ge": 23, "Se": 77}, "structure": {"method": "A learned potential's quench, last relaxed in r²SCAN+rVV10 by our DFT code.", "cubic_cell_side_angstrom": 14.466, "positions_angstrom": {"Ge": [[10.47, 10.11, 0.99], [1.12, 7.33, 0.47], [11.25, 5.04, 4.22], [10.11, 5.47, 10.23], [8.39, 13.13, 1.01], [11.52, 2.61, 11.93], [0.17, 5.74, 2.85], [8.59, 11.27, 8.32], [2.06, 10.63, 0.83], [4.38, 10.44, 12.58], [10.98, 8.74, 8.88], [4.18, 5.33, 7.52], [3.26, 14.28, 7.0], [0.84, 14.09, 4.45], [12.0, 13.12, 0.86], [10.08, 3.97, 6.86], [9.54, 6.9, 1.86], [7.4, 3.36, 9.03], [6.57, 13.71, 12.25], [2.05, 8.16, 7.59], [5.58, 12.26, 6.64], [6.76, 4.31, 1.79], [5.84, 1.15, 0.7]], "Se": [[0.77, 8.78, 5.67], [13.31, 0.2, 14.02], [4.42, 4.37, 1.41], [6.57, 5.21, 5.18], [5.55, 7.26, 7.85], [9.85, 4.29, 12.27], [2.0, 7.28, 2.7], [4.75, 5.06, 11.35], [0.03, 12.45, 5.97], [1.29, 3.75, 3.51], [6.25, 11.43, 8.77], [4.59, 8.75, 10.87], [13.14, 0.86, 7.9], [2.67, 6.91, 13.18], [1.94, 5.83, 8.13], [8.22, 10.8, 1.43], [4.19, 9.64, 0.35], [0.12, 8.51, 10.85], [11.61, 4.45, 8.72], [5.56, 0.17, 6.49], [2.44, 14.32, 9.22], [9.06, 9.09, 7.52], [13.89, 5.69, 0.6], [3.22, 11.91, 6.73], [13.44, 3.7, 11.05], [0.37, 2.14, 2.08], [6.58, 11.38, 12.51], [6.34, 11.06, 4.77], [2.39, 2.96, 11.22], [11.96, 2.12, 14.22], [2.49, 11.8, 12.1], [6.39, 13.79, 2.09], [6.95, 14.46, 10.01], [8.03, 5.63, 9.09], [12.55, 7.53, 7.61], [8.43, 2.27, 7.21], [1.71, 9.58, 9.49], [13.49, 0.85, 3.48], [8.99, 12.94, 6.64], [13.28, 9.61, 6.62], [2.27, 10.96, 3.19], [9.78, 11.63, 10.35], [7.24, 6.55, 1.23], [7.68, 2.62, 0.38], [1.98, 1.32, 5.7], [4.22, 4.66, 5.28], [4.95, 3.56, 9.04], [4.14, 8.59, 6.52], [8.68, 11.7, 4.7], [4.81, 0.55, 13.12], [7.33, 3.42, 3.9], [11.83, 10.89, 9.43], [10.45, 7.99, 14.42], [11.56, 2.94, 5.31], [4.09, 2.13, 1.97], [10.77, 0.75, 10.63], [8.66, 14.08, 13.31], [0.15, 9.44, 0.09], [10.61, 7.64, 10.95], [11.3, 11.49, 13.74], [13.07, 6.53, 4.43], [6.77, 8.2, 11.54], [0.53, 2.9, 12.68], [12.9, 14.42, 10.06], [2.61, 13.28, 3.05], [13.4, 11.93, 2.31], [6.49, 5.97, 12.41], [9.63, 8.28, 3.69], [9.6, 6.01, 5.66], [10.54, 4.73, 1.99], [10.25, 14.12, 2.11], [1.62, 2.07, 9.21], [2.15, 12.75, 14.24], [11.75, 10.23, 2.99], [0.95, 6.49, 11.65], [7.73, 2.08, 10.99], [12.51, 13.63, 6.42]]}}, "density": {"method": "The volume that VASP's r²SCAN+rVV10 gave after the learned potential's quench.", "known_error": "It was about 4% under the measured density in 32 chalcogenide glasses and films.", "g_per_cm3": 4.25}, "thermal_conductivity": {"method": "Calculated by the harmonic theory of Allen and Feldman, in r²SCAN+rVV10 without spin, by our plane-wave PAW DFT code. That relaxed the cell's atoms again at its volume, to 0.003 eV/Å, and found its force constants by perturbation theory, at 300 eV and Γ. They were interpolated to 4×4×4 wavevectors, with the long-ranged forces of the Born charges. A mode's diffusivity sums its couplings to the others by the heat flux, and we gave that sum's delta function a Gaussian's standard deviation of 0.38 meV, which is four spacings of the lower half of the modes. The modes have Bose–Einstein statistics, and the structure is frozen at every temperature. Anharmonicity, the long free paths of sound waves, any electrons' heat and a film's interfaces are left out.", "known_error": "It usually reads low, and it failed its check on changes. For about 35 chalcogenide glasses and films at room temperature, it gave a median of about 0.75 of the measured value, and 0.6 to 1.15 for eight in ten. Most bulk selenides read about 0.7, as did Ge₂Sb₂Te₅, the best-measured film, while one laboratory's films and two Te-rich glasses mostly read high. It followed the changes among bulk Ge–Ga–Se glasses, but among like tellurides it did worse than assuming none. Other temperatures are unchecked, and many such glasses soften or crystallise below 600 K.", "at_300_k_w_per_m_k": 0.156, "along_x_y_and_z_at_300_k_w_per_m_k": [0.144, 0.172, 0.151], "by_temperature_w_per_m_k": {"100 K": 0.139, "150 K": 0.148, "200 K": 0.152, "250 K": 0.154, "300 K": 0.156, "400 K": 0.157, "500 K": 0.157, "600 K": 0.158}}, "dielectric_response": {"method": "Perturbation theory in r²SCAN+rVV10 by our DFT code, on one shifted k-point, with the ions' part from the harmonic modes at Γ. One soft mode can dominate that part in a cell.", "known_error": "These weren't checked against measurements, and defect levels in a quenched cell's gap can inflate them. In 99 chalcogenide cells the electronic constant was a median 6% above that of a method in VASP, and the static one 9%. In this cell, the program warned that the k-points may be too few for this response.", "electronic_dielectric_constant": 7.14, "static_dielectric_constant": 10.4, "mean_born_charges_e": {"Ge": 2.43, "Se": -0.73}}, "run_times": ["r²SCAN+rVV10 relaxation, perturbation theory with a field and Allen–Feldman sums in our DFT code (100 atoms): 1,089 s on 16 vCPUs (AMD EPYC)."]}